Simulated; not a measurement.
{"material": "amorphous ZnSnO₃", "defect": "interstitial Cl", "method": "These results are calculated by density functional theory, in the hybrid HSE06 unless a key names another functional. The film is modelled by 6 periodic cells, with no surface, which were chosen from 8 for a low energy and a wide gap. First the learned potential PET-MAD-S 1.6 quenched them from the melt at about 60 K/ps, with springs to keep hot anions from pairing. r²SCAN then aged each by keeping whichever of over 100 local disturbances lowered it, and r²SCAN+rVV10 relaxed it to zero stress. Plain r²SCAN then relaxed its atoms once more. Each site is a random hollow of a cell. The film only relaxes about the defect, and isn't melted or annealed with it, so an impurity that was there during growth may be bonded otherwise. The search can move the defect by a bond or more, and to another place at each charge. Our plane-wave PAW DFT code relaxed each charge at fixed volume and spin, first in r²SCAN (500 eV) from distorted starts and from the neighbouring charges' structures, and then in HSE06 (450 eV) from the best of those, at the k-point (¼, ¼, ¼), with Γ too for the band edges. Spin–orbit coupling and zero-point motion are left out. Charged cells have Kumagai and Oba's correction, and vertical levels that of Gake et al., both in our own code, with the film's dielectric constants from perturbation theory in r²SCAN, at Γ in one to three of its cells.", "known_error": "In our tests, mostly on vacancies, H and main-group guests in oxides and nitrides, a site's thermodynamic level in HSE06 moved by 0.05 eV in VASP at the same structures (root mean square), by 0.2 in a cell four times as large, and by 0.2 with 60% more starts, which moved a mean of six sites by 0.1. Most hardly moved, and a few by 1 eV or more. Those starts moved HSE06's vertical levels by 0.4 eV, and formation energies in both HSE06 and r²SCAN by 0.2, apart from two sites in Si₃N₄. Where we compared them, HSE06's gaps of such cells lay from about 1.5 eV under measured ones (SiO₂ and AlN) to about 1 over (Nb₂O₅), so whether a level near an edge is in a real film's gap isn't settled.", "check_against_measurements": "In HSE06, eleven vertical levels in amorphous oxides were 0.9 eV from measured absorption, photoemission and detrapping energies (root mean square), which misses our bar of 0.6, though an absorption also has the attraction that these leave out. The error in a change was 1.2 eV, against 2.1 for predicting none. HSE06's thermodynamic levels in two silicate glasses failed against redox potentials in melts: under 80% of pairs were in order, and changes were worse than predicting none. A melt compensates each charge and these cells don't, and the errors follow the defect's charge, by about 1 eV for each unit.", "definitions": "A level is the Fermi level at which two relaxed charges are equal in energy, whatever barrier lies between them. A vertical level keeps the atoms of its first charge, and has no attraction between electron and hole. Each method's edges are its own highest filled and lowest empty levels of the same cell with nothing added. They can be tail states, and they and the film's own traps can lie on the miscoordinated atoms that a fast quench leaves. U is the level at which a charge gains an electron less that at which it loses one. It is given only at sites where every carrier is on or beside the defect, so its mean needn't be the difference of the mean levels. A carrier counts as spread if under about half of it lies in a sphere of 15 atoms' volume. So small a cell can't hold a shallow, hydrogen-like state. A state with no unpaired electron is spin-restricted. Each method has its own state of each charge, which is the lowest that it found, except that one with a spread carrier has to be 0.7 eV lower to count, and one with a carrier trapped elsewhere 0.5 eV. Charges that weren't tried can be lower, as the film itself can trap further carriers. A bond is any contact within 0.45 Å of the covalent radii's sum that no third atom bridges at over 80°. Formation energies have the Fermi level at the method's own valence edge, and exchange atoms with Cl₂ molecules. They leave out what the glass itself gained, where undoing the defect shows a gain. An atom's spin or share is that in its Voronoi cell.", "charges_tried": ["+1", "0", "−1"], "site": "6 of 6", "place_angstrom": [2.86, 7.6, 10.71], "the_host_cells_atoms_by_number_of_bonds_in_r2scan": {"O": {"3": 43, "4": 20}, "Sn": {"5": 6, "6": 15}, "Zn": {"4": 16, "5": 5}}, "structure_before_relaxing_made_from_the_r2scan_host": {"lattice_angstrom": [[10.931, -0.06, -0.038], [-0.057, 10.764, -0.009], [-0.039, -0.009, 11.216]], "positions_angstrom": {"O1": [8.85, 0.82, 0.41], "O2": [0.03, 9.98, 2.48], "O3": [3.78, 0.92, 6.0], "O4": [9.13, 6.54, 5.35], "O5": [6.94, 2.47, 2.72], "O6": [0.09, 7.4, 3.5], "O7": [7.5, 9.18, 10.05], "O8": [3.66, 3.14, 4.32], "O9": [6.67, 7.82, 4.94], "O10": [1.49, 5.23, 7.82], "O11": [2.49, 6.38, 4.69], "O12": [9.9, 8.09, 0.79], "O13": [5.19, 1.1, 9.05], "O14": [1.04, 8.43, 9.97], "O15": [1.39, 2.72, 6.97], "O16": [0.16, 9.62, 6.33], "O17": [8.4, 1.33, 8.66], "O18": [10.15, 7.43, 7.9], "O19": [6.67, 2.05, 6.4], "O20": [10.23, 5.59, 9.91], "O21": [7.55, 6.45, 10.49], "O22": [5.57, 5.61, 3.37], "O23": [9.93, 2.51, 2.31], "O24": [7.69, 4.59, 1.11], "O25": [5.06, 8.12, 0.39], "O26": [9.46, 3.15, 10.82], "O27": [7.79, 9.44, 2.19], "O28": [5.07, 5.14, 11.92], "O29": [5.25, 8.93, 8.5], "O30": [4.6, 8.67, 2.99], "O31": [5.09, 5.97, 9.47], "O32": [0.3, 4.28, 4.61], "O33": [3.5, 3.14, 10.13], "O34": [3.05, 5.8, 2.16], "O35": [7.09, 6.81, 7.83], "O36": [1.99, 7.91, 7.73], "O37": [4.65, 6.7, 6.61], "O38": [9.16, 1.73, 5.3], "O39": [0.8, 2.66, 9.71], "O40": [2.32, 9.14, 4.65], "O41": [3.38, 0.27, -0.01], "O42": [0.52, 0.4, 0.07], "O43": [6.07, 10.71, 4.37], "O44": [2.33, 0.14, 8.51], "O45": [4.39, 9.18, 6.18], "O46": [8.46, 4.35, 4.12], "O47": [1.25, 1.35, 3.98], "O48": [6.56, 2.66, 10.96], "O49": [4.16, 3.8, 7.36], "O50": [7.84, 9.45, 6.82], "O51": [10.45, 5.29, 1.55], "O52": [6.58, 4.74, 5.91], "O53": [3.79, 0.43, 2.8], "O54": [4.28, 2.77, 1.44], "O55": [10.21, 10.38, 8.95], "O56": [8.44, 6.71, 2.8], "O57": [9.21, 9.49, 4.53], "O58": [6.89, 4.1, 8.69], "O59": [9.34, 4.28, 7.21], "O60": [1.84, 5.34, 10.55], "O61": [5.78, 0.16, 0.94], "O62": [2.3, 8.64, 1.45], "O63": [1.64, 3.3, 1.23], "Sn64": [4.01, 10.29, 4.56], "Sn65": [5.57, 5.25, 7.63], "Sn66": [2.43, 3.54, 8.43], "Sn67": [6.09, 7.77, 9.91], "Sn68": [9.93, 1.39, 9.9], "Sn69": [8.26, 2.65, 1.21], "Sn70": [8.15, 3.34, 5.93], "Sn71": [9.49, 8.31, 6.16], "Sn72": [0.61, 9.2, 0.56], "Sn73": [0.19, 4.24, 11.27], "Sn74": [0.83, 6.62, 9.08], "Sn75": [0.87, 9.58, 8.2], "Sn76": [7.26, 6.0, 4.41], "Sn77": [6.1, 8.25, 6.81], "Sn78": [6.52, 4.71, 10.6], "Sn79": [9.45, 8.53, 2.76], "Sn80": [2.96, 7.67, 6.04], "Sn81": [4.05, 9.67, 1.27], "Sn82": [3.22, 4.43, 0.62], "Sn83": [4.84, 1.62, 10.95], "Sn84": [10.13, 5.52, 3.56], "Zn85": [8.95, 6.29, 0.67], "Zn86": [6.49, 8.99, 3.42], "Zn87": [2.28, 2.12, 5.45], "Zn88": [10.54, 2.41, 4.13], "Zn89": [4.13, 10.63, 7.94], "Zn90": [0.66, 10.25, 4.46], "Zn91": [6.7, 2.13, 8.45], "Zn92": [7.51, 10.12, 0.45], "Zn93": [8.22, 10.15, 8.62], "Zn94": [5.88, 4.02, 2.28], "Zn95": [1.99, 7.36, 3.0], "Zn96": [-0.34, 0.94, 1.79], "Zn97": [8.82, 5.83, 8.37], "Zn98": [3.6, 5.01, 3.98], "Zn99": [4.89, 2.59, 5.84], "Zn100": [4.8, 6.81, 1.9], "Zn101": [5.79, 1.03, 2.75], "Zn102": [7.88, 0.27, 5.33], "Zn103": [1.96, 1.11, 10.2], "Zn104": [0.22, 4.29, 6.56], "Zn105": [2.72, 2.17, 2.69], "Cl106": [2.86, 7.6, 10.71]}}, "gap_in_hse06_ev": 2.66, "gap_in_r2scan_ev": 1.42, "levels": [{"charges": "+1/0", "above_valence_edge_in_hse06_ev": 2.08, "below_conduction_edge_in_hse06_ev": 0.58, "above_valence_edge_in_r2scan_ev": 0.99}, {"charges": "0/−1", "above_valence_edge_in_hse06_ev": 1.28, "below_conduction_edge_in_hse06_ev": 1.38, "above_valence_edge_in_r2scan_ev": 0.48}, {"charges": "+1/−1", "above_valence_edge_in_hse06_ev": 1.68, "below_conduction_edge_in_hse06_ev": 0.98, "above_valence_edge_in_r2scan_ev": 0.74}], "vertical_levels": [{"from_charge": "0", "to_charge": "−1", "above_valence_edge_in_hse06_ev": 2.85, "below_conduction_edge_in_hse06_ev": -0.18, "notes_on_hse06": ["Here it lies within the conduction band."]}, {"from_charge": "−1", "to_charge": "0", "above_valence_edge_in_hse06_ev": 0.17, "below_conduction_edge_in_hse06_ev": 2.49}], "u_by_charge_in_hse06_ev": {"0": -0.8}, "states_in_hse06": [{"charge": "+1", "unpaired_electrons": 0, "carriers": "on or beside the defect", "lowest_of_the_charges_tried_at_fermi_levels": "below 1.68 eV", "formation_energy_in_hse06_ev": -0.41, "formation_energy_in_r2scan_ev": 0.33, "correction_included_in_hse06_ev": 0.25, "bonds_of_the_added_Cl": "O at 1.67 Å", "new_bonds_between_anions": ["O31–Cl106 at 1.67 Å"], "other_minima": [{"uncorrected_energy_over_this_in_hse06_ev": 0.28, "unpaired_electrons": 0}], "unpaired_electrons_tried_in_either_method": [0, 2], "starts": {"HSE06": 2, "r²SCAN": 29}, "largest_force_ev_per_angstrom": 0.021, "relaxed_positions_of_atoms_that_moved_over_0.15_angstrom": {"O4": [8.92, 6.61, 5.59], "O5": [7.04, 2.36, 2.8], "O7": [7.73, 9.18, 10.08], "O10": [1.33, 5.27, 7.77], "O11": [2.58, 6.42, 4.56], "O13": [5.34, 1.03, 9.06], "O16": [0.02, 9.83, 6.33], "O18": [9.93, 7.46, 7.9], "O19": [6.56, 2.16, 6.43], "O20": [10.42, 5.62, 10.06], "O24": [7.73, 4.48, 1.26], "O25": [5.27, 8.13, 0.45], "O27": [7.83, 9.29, 2.16], "O28": [5.09, 5.06, 11.64], "O29": [5.45, 9.04, 8.53], "O31": [4.77, 6.4, 9.4], "O33": [3.46, 2.79, 10.15], "O34": [3.12, 5.68, 2.02], "O35": [6.91, 6.8, 7.92], "O36": [1.64, 7.97, 7.42], "O41": [3.5, 0.13, -0.04], "O48": [6.7, 2.54, 11.0], "O49": [4.01, 3.89, 7.46], "O54": [4.45, 2.7, 1.47], "O58": [6.58, 4.17, 8.8], "O59": [9.24, 4.16, 7.15], "O60": [2.01, 4.88, 10.37], "Sn65": [5.42, 5.29, 7.61], "Sn66": [2.31, 3.65, 8.6], "Sn67": [6.29, 7.87, 9.94], "Sn69": [8.34, 2.56, 1.29], "Sn74": [0.62, 6.72, 8.86], "Sn75": [0.89, 9.75, 8.13], "Sn78": [6.77, 4.56, 10.72], "Sn82": [3.32, 4.2, 0.6], "Sn83": [4.95, 1.5, 10.94], "Sn84": [10.1, 5.42, 3.42], "Zn85": [9.27, 6.37, 0.29], "Zn95": [1.98, 7.23, 2.86], "Zn96": [-0.18, 0.93, 1.78], "Zn97": [8.66, 5.93, 7.56], "Zn100": [4.87, 6.66, 1.71], "Zn102": [7.89, 0.2, 5.19], "Cl106": [3.37, 7.27, 9.61]}}, {"charge": "0", "unpaired_electrons": 1, "carriers": "on or beside the defect", "formation_energy_in_hse06_ev": 1.67, "formation_energy_in_r2scan_ev": 1.33, "bonds_of_the_added_Cl": "Sn at 2.45 Å", "atoms_with_most_spin": [{"atom": "O31", "spin": 0.46, "from_the_added_atom_angstrom": 2.2, "bonds": "Sn at 2.07, Sn at 2.17, Sn at 2.24 Å"}, {"atom": "Cl106", "spin": 0.41}], "other_minima": [{"uncorrected_energy_over_this_in_hse06_ev": 0.11, "unpaired_electrons": 1}, {"uncorrected_energy_over_this_in_hse06_ev": 1.17, "unpaired_electrons": 1, "carriers": "some spread over the cell"}], "unpaired_electrons_tried_in_either_method": [1], "starts": {"HSE06": 3, "r²SCAN": 30}, "largest_force_ev_per_angstrom": 0.027, "relaxed_positions_of_atoms_that_moved_over_0.15_angstrom": {"O4": [9.03, 6.59, 5.45], "O5": [7.07, 2.44, 2.63], "O6": [0.04, 7.48, 3.61], "O10": [1.46, 5.02, 8.09], "O13": [5.05, 1.16, 9.01], "O14": [0.86, 8.33, 9.95], "O16": [0.03, 9.69, 6.13], "O18": [9.83, 7.93, 7.82], "O20": [10.03, 5.87, 9.77], "O21": [7.46, 6.51, 10.61], "O23": [10.07, 2.58, 2.15], "O24": [7.84, 4.55, 0.99], "O25": [5.21, 8.19, 0.46], "O26": [9.71, 3.16, 10.8], "O27": [7.73, 9.31, 2.03], "O33": [3.6, 3.28, 10.18], "O36": [1.61, 7.61, 7.52], "O39": [1.04, 2.29, 9.64], "O44": [2.25, -0.34, 8.35], "O50": [7.65, 9.6, 6.77], "O51": [10.44, 5.38, 1.77], "O57": [8.84, 9.51, 4.38], "O60": [1.48, 5.01, 10.95], "O63": [1.86, 3.15, 1.52], "Sn66": [2.43, 3.34, 8.5], "Sn67": [6.2, 7.89, 9.96], "Sn68": [10.08, 1.43, 9.8], "Sn69": [8.26, 2.61, 1.06], "Sn71": [9.29, 8.49, 6.0], "Sn73": [0.17, 3.92, 12.05], "Sn74": [0.96, 6.36, 9.44], "Sn75": [0.59, 9.27, 8.04], "Sn84": [10.04, 5.64, 3.75], "Zn85": [9.2, 6.27, 0.35], "Zn86": [6.6, 9.07, 3.48], "Zn97": [8.92, 6.1, 8.15], "Zn102": [7.72, 0.44, 5.4], "Zn103": [1.96, 0.59, 9.98], "Zn105": [2.82, 2.1, 2.83], "Cl106": [3.26, 6.98, 10.01]}}, {"charge": "−1", "unpaired_electrons": 0, "lowest_of_the_charges_tried_at_fermi_levels": "above 1.68 eV", "formation_energy_in_hse06_ev": 2.95, "formation_energy_in_r2scan_ev": 1.81, "correction_included_in_hse06_ev": -0.05, "bonds_of_the_added_Cl": "Sn at 2.34 Å", "other_minima": [{"uncorrected_energy_over_this_in_hse06_ev": 0.21, "unpaired_electrons": 0}], "unpaired_electrons_tried_in_either_method": [0], "starts": {"HSE06": 2, "r²SCAN": 19}, "largest_force_ev_per_angstrom": 0.027, "relaxed_positions_of_atoms_that_moved_over_0.15_angstrom": {"O5": [7.07, 2.44, 2.63], "O10": [1.5, 5.08, 8.09], "O13": [5.05, 1.13, 9.02], "O14": [0.67, 8.42, 9.91], "O16": [0.03, 9.68, 6.1], "O18": [9.83, 7.95, 7.79], "O20": [10.1, 5.87, 9.76], "O23": [10.05, 2.57, 2.14], "O24": [7.82, 4.53, 0.98], "O25": [5.25, 8.2, 0.49], "O26": [9.69, 3.15, 10.79], "O27": [7.74, 9.33, 2.01], "O31": [5.26, 5.95, 9.48], "O33": [3.6, 3.26, 10.19], "O36": [1.66, 7.65, 7.56], "O39": [1.03, 2.3, 9.62], "O44": [2.24, -0.31, 8.33], "O50": [7.64, 9.62, 6.76], "O51": [10.44, 5.37, 1.74], "O55": [10.24, 10.53, 8.75], "O57": [8.82, 9.52, 4.37], "O60": [1.48, 4.93, 10.91], "O63": [1.86, 3.17, 1.56], "Sn66": [2.44, 3.38, 8.51], "Sn68": [10.06, 1.44, 9.77], "Sn69": [8.23, 2.6, 1.03], "Sn71": [9.27, 8.5, 5.99], "Sn73": [0.17, 3.89, 12.04], "Sn74": [1.03, 6.42, 9.47], "Sn75": [0.58, 9.3, 8.02], "Sn84": [10.04, 5.63, 3.73], "Zn85": [9.24, 6.29, 0.31], "Zn86": [6.61, 9.09, 3.47], "Zn94": [6.04, 4.05, 2.24], "Zn96": [-0.43, 0.84, 1.72], "Zn97": [8.96, 6.11, 8.17], "Zn102": [7.7, 0.47, 5.41], "Zn103": [1.95, 0.61, 9.97], "Zn105": [2.82, 2.11, 2.84], "Cl106": [3.08, 7.13, 10.35]}}]}